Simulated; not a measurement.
{"formula": "Na2Cd2O3", "space_group": "P2_1/c", "property": "effective masses", "method": {"name": "r²SCAN without spin–orbit coupling or phonons, as the bare bands' conductivity masses, averaged over each edge's carriers at 300 K", "program": "The DFT code and BoltzTraP2 26.3.1"}, "notes": ["A carrier's mass is the harmonic mean over directions.", "The distance to the next band is the least at one k-point, among the states within 0.1 eV of the edge.", "The remaining notes are on the crystal's structure and ground state.", "The gap of an oxide of Zn, Cd, In or tetravalent Sn in r²SCAN is often half the real one."], "caution": "Some of these results are doubtful; see the notes after them.", "structure": {"cell": {"a": 6.5, "b": 5.999, "c": 6.225, "beta": 118.41}, "sites": [["Na", "4e", 0.0907, 0.1625, 0.3782], ["Cd", "4e", 0.3499, 0.6239, 0.6001], ["O", "2a", 0, 0, 0], ["O", "4e", 0.3132, 0.5444, 0.2224]], "relaxed_in": "r²SCAN", "starting_structure": "a calculated one from the Materials Project"}, "values": {"electron_mass_mₑ": 0.25, "electron_masses_by_direction_mₑ": {"along b": 0.21, "at 5° from a": 0.26, "at 5° from the normal to the ab plane": 0.29}, "electron_density_of_states_mass_mₑ": 0.24, "effective_density_of_conduction_states_at_300_K_per_cm3": 2.9e+18, "conduction_bottom_at": "Γ", "distance_to_the_next_conduction_band_eV": 3.45, "hole_mass_mₑ": 0.92, "hole_masses_by_direction_mₑ": {"along b": 0.48, "at 8° from the normal to the bc plane": 1.1, "at 8° from c": 4.7}, "hole_density_of_states_mass_mₑ": 1.2, "effective_density_of_valence_states_at_300_K_per_cm3": 3.1e+19, "valence_top_at": "Γ", "distance_to_the_next_valence_band_eV": 0.37}, "ground_state": {"method": "r²SCAN", "program": "dft", "energy_above_hull_meV_per_atom": 26, "magnetic_order": "none"}, "notes_on_the_results": {"notes": ["The gap of these bands, 0.65 eV, is well under HSE06's with spin–orbit coupling, 1.51, so a light band's mass is probably too light.", "The remaining notes are on the crystal's structure and ground state.", "The crystal lies 26 meV per atom above another structure of this formula, one from our own calculations in space group I4_1md."], "on_the_method": {"known_error": "These bands' gap is far from HSE06's, which our tests don't cover, and a light band's mass can then be off by a factor of two or more."}}, "run_times": {"this_property": ["r²SCAN single point with band energies, 5 runs (14 atoms, 120 k-points): from 8 s (bands at 277 k-points) to 16 s (bands at 320 k-points) on 16 vCPUs (AMD EPYC), summing to 60 s.", "BoltzTraP2, band interpolation and Boltzmann transport (14 atoms, 3 bands, 593 irreducible k-points): 7 s on 4 vCPUs (AMD EPYC).", "Together these used 16 vCPU-minutes."]}}